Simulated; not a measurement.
{"series": "Displacing an atom A, bonded to 4 A, in crystals A of the diamond structure, with the kick's direction fixed (random direction 5, along [−1 −0.32 −0.49], 54° from pointing at a bonded neighbour)", "what_changes": "the crystal", "about": "These values are gathered from the members' own records, and the series may have further members that aren't given here. A pair of members is compared in the methods that have both. The methods disagree on it if two put it in opposite orders, each by more than any stated margin, and it's otherwise too close to tell if one is within that margin. Signs are counted likewise. A percentage is null where the mean size is within the margin. Agreement between methods doesn't show that they're right.", "quantities": [{"quantity": "the threshold displacement energy for any lasting damage, in eV", "methods_and_checks": [{"for": ["C in C", "Ge in Ge"], "about": "Molecular dynamics in r²SCAN, in VASP, from rest, in cells of about 140 to 200 atoms. The damage may be among any of the crystal's elements, and not only the struck one. In tetrahedral semiconductors this method passed its check against measurements. It sets r²SCAN's least threshold for a vacancy and an interstitial, over 10 to 16 directions, against one study's least threshold for each atom, as measured by irradiation with electrons: Si in Si, 10.4 against 12.9 eV (−19%, Loferski and Rappaport, Phys. Rev. 111, 432 (1958)); Ge in Ge, 9.52 against 14.5 eV (−34%, Loferski and Rappaport, Phys. Rev. 111, 432 (1958)); C in diamond, 31.1 against 35 eV (−11%, Phys. Rev. B 14, 3690 (1976)); C in SiC (3C), 18 against 21 eV (−14%, Limoge, C. R. Physique 9, 370 (2008)); As in GaAs, 10.4 against 10 eV (+4%, Barry et al., IEEE Trans. Nucl. Sci. 37, 1726 (1990)); P in InP, 10.4 against 8 eV (+30%, Massarani and Bourgoin, Phys. Rev. B 34, 2470 (1986)); Ga in GaN, 23.7 against 19 eV (+25%, IEEE Trans. Nucl. Sci. (2002)). The median error is 19%, against a pass mark of 25%. Of the 13 pairs whose measured values differ by a factor of 1.5 or more, 11 are in the right order, against a mark of 80%, and the error in their log ratios is 32% of those ratios' size, against a mark of 50%. Our rule for an empty site was changed after InP's first results had been seen. That is 7 of the 14 atoms that were planned, and the rest were left out for their cost and their little use in chips. Indium in InP wasn't among them, as its two measurements disagree (3 to 4 eV, and 6.7), but our 10.4 eV is at least 55% over both, and with 6.7 the pairs' order would just miss its mark. Our damage may be among any element and has to last only a picosecond or less, whereas a measurement is put down to one element, and sees only defects that last far longer."}, {"for": ["Si in Si"], "about": "Molecular dynamics in r²SCAN, in VASP, from rest, in cells of about 140 to 200 atoms. The damage may be among any of the crystal's elements, and not only the struck one. In this crystal it's read from the last, warm frame, with no relaxation, so the thresholds may be too low. In tetrahedral semiconductors this method passed its check against measurements. It sets r²SCAN's least threshold for a vacancy and an interstitial, over 10 to 16 directions, against one study's least threshold for each atom, as measured by irradiation with electrons: Si in Si, 10.4 against 12.9 eV (−19%, Loferski and Rappaport, Phys. Rev. 111, 432 (1958)); Ge in Ge, 9.52 against 14.5 eV (−34%, Loferski and Rappaport, Phys. Rev. 111, 432 (1958)); C in diamond, 31.1 against 35 eV (−11%, Phys. Rev. B 14, 3690 (1976)); C in SiC (3C), 18 against 21 eV (−14%, Limoge, C. R. Physique 9, 370 (2008)); As in GaAs, 10.4 against 10 eV (+4%, Barry et al., IEEE Trans. Nucl. Sci. 37, 1726 (1990)); P in InP, 10.4 against 8 eV (+30%, Massarani and Bourgoin, Phys. Rev. B 34, 2470 (1986)); Ga in GaN, 23.7 against 19 eV (+25%, IEEE Trans. Nucl. Sci. (2002)). The median error is 19%, against a pass mark of 25%. Of the 13 pairs whose measured values differ by a factor of 1.5 or more, 11 are in the right order, against a mark of 80%, and the error in their log ratios is 32% of those ratios' size, against a mark of 50%. Our rule for an empty site was changed after InP's first results had been seen. That is 7 of the 14 atoms that were planned, and the rest were left out for their cost and their little use in chips. Indium in InP wasn't among them, as its two measurements disagree (3 to 4 eV, and 6.7), but our 10.4 eV is at least 55% over both, and with 6.7 the pairs' order would just miss its mark. Our damage may be among any element and has to last only a picosecond or less, whereas a measurement is put down to one element, and sees only defects that last far longer."}], "members": [{"member": "C in C", "r²SCAN": 41.0}, {"member": "Ge in Ge", "note": "In this direction the damage was watched three times as long as in others, since that of one kick had healed, or seemed to change, after the usual time.", "r²SCAN": 16.4}, {"member": "Si in Si", "r²SCAN": 15.0}]}, {"quantity": "the threshold displacement energy for a vacancy and an interstitial, in eV", "methods_and_checks": [{"for": ["C in C", "Ge in Ge"], "about": "Molecular dynamics in r²SCAN, in VASP, from rest, in cells of about 140 to 200 atoms. The damage may be among any of the crystal's elements, and not only the struck one. In tetrahedral semiconductors this method passed its check against measurements. It sets r²SCAN's least threshold for a vacancy and an interstitial, over 10 to 16 directions, against one study's least threshold for each atom, as measured by irradiation with electrons: Si in Si, 10.4 against 12.9 eV (−19%, Loferski and Rappaport, Phys. Rev. 111, 432 (1958)); Ge in Ge, 9.52 against 14.5 eV (−34%, Loferski and Rappaport, Phys. Rev. 111, 432 (1958)); C in diamond, 31.1 against 35 eV (−11%, Phys. Rev. B 14, 3690 (1976)); C in SiC (3C), 18 against 21 eV (−14%, Limoge, C. R. Physique 9, 370 (2008)); As in GaAs, 10.4 against 10 eV (+4%, Barry et al., IEEE Trans. Nucl. Sci. 37, 1726 (1990)); P in InP, 10.4 against 8 eV (+30%, Massarani and Bourgoin, Phys. Rev. B 34, 2470 (1986)); Ga in GaN, 23.7 against 19 eV (+25%, IEEE Trans. Nucl. Sci. (2002)). The median error is 19%, against a pass mark of 25%. Of the 13 pairs whose measured values differ by a factor of 1.5 or more, 11 are in the right order, against a mark of 80%, and the error in their log ratios is 32% of those ratios' size, against a mark of 50%. Our rule for an empty site was changed after InP's first results had been seen. That is 7 of the 14 atoms that were planned, and the rest were left out for their cost and their little use in chips. Indium in InP wasn't among them, as its two measurements disagree (3 to 4 eV, and 6.7), but our 10.4 eV is at least 55% over both, and with 6.7 the pairs' order would just miss its mark. Our damage may be among any element and has to last only a picosecond or less, whereas a measurement is put down to one element, and sees only defects that last far longer."}, {"for": ["Si in Si"], "about": "Molecular dynamics in r²SCAN, in VASP, from rest, in cells of about 140 to 200 atoms. The damage may be among any of the crystal's elements, and not only the struck one. In this crystal it's read from the last, warm frame, with no relaxation, so the thresholds may be too low. In tetrahedral semiconductors this method passed its check against measurements. It sets r²SCAN's least threshold for a vacancy and an interstitial, over 10 to 16 directions, against one study's least threshold for each atom, as measured by irradiation with electrons: Si in Si, 10.4 against 12.9 eV (−19%, Loferski and Rappaport, Phys. Rev. 111, 432 (1958)); Ge in Ge, 9.52 against 14.5 eV (−34%, Loferski and Rappaport, Phys. Rev. 111, 432 (1958)); C in diamond, 31.1 against 35 eV (−11%, Phys. Rev. B 14, 3690 (1976)); C in SiC (3C), 18 against 21 eV (−14%, Limoge, C. R. Physique 9, 370 (2008)); As in GaAs, 10.4 against 10 eV (+4%, Barry et al., IEEE Trans. Nucl. Sci. 37, 1726 (1990)); P in InP, 10.4 against 8 eV (+30%, Massarani and Bourgoin, Phys. Rev. B 34, 2470 (1986)); Ga in GaN, 23.7 against 19 eV (+25%, IEEE Trans. Nucl. Sci. (2002)). The median error is 19%, against a pass mark of 25%. Of the 13 pairs whose measured values differ by a factor of 1.5 or more, 11 are in the right order, against a mark of 80%, and the error in their log ratios is 32% of those ratios' size, against a mark of 50%. Our rule for an empty site was changed after InP's first results had been seen. That is 7 of the 14 atoms that were planned, and the rest were left out for their cost and their little use in chips. Indium in InP wasn't among them, as its two measurements disagree (3 to 4 eV, and 6.7), but our 10.4 eV is at least 55% over both, and with 6.7 the pairs' order would just miss its mark. Our damage may be among any element and has to last only a picosecond or less, whereas a measurement is put down to one element, and sees only defects that last far longer."}], "members": [{"member": "C in C", "r²SCAN": 41.0}, {"member": "Ge in Ge", "note": "In this direction the damage was watched three times as long as in others, since that of one kick had healed, or seemed to change, after the usual time.", "r²SCAN": 16.4}, {"member": "Si in Si", "r²SCAN": 15.0}]}, {"quantity": "the energy stored in the relaxed damage that the weakest damaging kick leaves, in eV", "methods_and_checks": ["Single points in VASP, without spin, on the damage that r²SCAN's molecular dynamics left, relaxed in r²SCAN. The members' damage may be of different kinds. These energies haven't been checked against measurements."], "members": [{"member": "C in C", "r²SCAN": 20.67, "PBEsol": 19.63, "RPBE": 20.0, "HSE06": 21.4}, {"member": "Ge in Ge", "note": "In this direction the damage was watched three times as long as in others, since that of one kick had healed, or seemed to change, after the usual time.", "r²SCAN": 6.23, "PBEsol": 4.66, "RPBE": 4.67, "HSE06": 6.43}], "agreement": {"margin": 0.2, "all methods": {"on_each_member's_sign": {"agree": 2, "disagree": 0}, "on_each_pair's_order": {"agree": 1, "disagree": 0}}, "PBEsol against r²SCAN": {"on_each_member's_sign": {"agree": 2, "disagree": 0}, "on_each_pair's_order": {"agree": 1, "disagree": 0}, "mean_difference": -1.31, "mean_absolute_difference_as_percent_of_the_mean_size": 9.7, "mean_absolute_difference_in_changes_between_members_as_percent_of_their_mean_size": 3.7}, "RPBE against r²SCAN": {"on_each_member's_sign": {"agree": 2, "disagree": 0}, "on_each_pair's_order": {"agree": 1, "disagree": 0}, "mean_difference": -1.12, "mean_absolute_difference_as_percent_of_the_mean_size": 8.3, "mean_absolute_difference_in_changes_between_members_as_percent_of_their_mean_size": 6.2}, "HSE06 against r²SCAN": {"on_each_member's_sign": {"agree": 2, "disagree": 0}, "on_each_pair's_order": {"agree": 1, "disagree": 0}, "mean_difference": 0.465, "mean_absolute_difference_as_percent_of_the_mean_size": 3.5, "mean_absolute_difference_in_changes_between_members_as_percent_of_their_mean_size": 3.7}}}]}